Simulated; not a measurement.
{"formula": "Ba2HoCu3O7", "space_group": "Pmmm", "property": "altermagnetism and spin splitting", "method": {"name": "r²SCAN", "program": "our DFT code", "known_error": "Its classing of a given order agreed with a second analysis for all 137 antiferromagnets in our tests, so it is as sure as the calculated order and structure."}, "notes": ["These values belong to the calculated collinear order, which may well not be the real one, and another order would have others.", "In the calculated order, spins are parallel out to 3.35 Å, and opposed in all of the Cu2–Cu2 pairs at 3.81 Å and in all at 3.86 Å. An element's sites are numbered as they come in the structure. The real crystal's pattern can be another.", "The class leaves out the moments of the 4f electrons that are held in the core, and so holds only while those have no order of their own.", "The remaining notes are on the crystal's structure and ground state.", "Ho is calculated as trivalent, with its 4f electrons held in the core, so their moment and levels are left out. Its PAW file is pslibrary's, regenerated with an added f projector that was set by agreement with VASP.", "Without a U, r²SCAN can turn an insulating oxide or halide with moments into a metal.", "r²SCAN can give a metal moments that are too large, or that the real one lacks, and can choose the wrong order."], "structure": {"cell": {"a": 3.811, "b": 3.863, "c": 11.622}, "sites": [["Ba", "2q", 0, 0, 0.3174], ["Ho", "1a", 0, 0, 0], ["Cu", "1h", 0.5, 0.5, 0.5], ["Cu", "2t", 0.5, 0.5, 0.1442], ["O", "1d", 0.5, 0, 0.5], ["O", "2r", 0, 0.5, 0.1207], ["O", "2s", 0.5, 0, 0.1211], ["O", "2t", 0.5, 0.5, 0.3408]], "relaxed_in": "r²SCAN", "starting_structure": "a calculated one from the Materials Project"}, "values": {"is_altermagnet_without_4f_moments": false, "largest_spin_moment_within_a_sphere_without_4f_moments_μB": 0.43}, "ground_state": {"method": "r²SCAN", "program": "our DFT code", "energy_above_hull_meV_per_atom": 11, "magnetic_order_without_4f_moments": "antiferromagnetic"}, "notes_on_the_results": {"notes": ["It isn't an altermagnet, since a translation takes one spin's atoms to the other's, which makes the two spins' bands the same at every k-point. None of the orders that were searched is one."]}}